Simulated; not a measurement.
{"formula": "La2O3", "space_group": "P-3m1", "property": "point defect", "of": {"defect": "Fe on La's site"}, "method": {"name": "HSE06 supercell at one k-point, with the atoms relaxed from where r²SCAN left them after a search in PBEsol, and corrected for its size, with r²SCAN's changes of energy in a larger supercell of 120 atoms", "program": "VASP 6.6.1, with our DFT code for the band gap and the permittivities, and pydefect 0.10.1 for the correction", "known_error": "Twelve levels of V to Ni in five semiconductors, none an oxide or halide, lay 0.2 eV too near the valence band on average and up to 0.75; those tests had no larger supercell and no relaxation in the hybrid. This method failed a later check on 3d metals on a host atom's site, though it would have passed without the cases in Ge. It missed 10 of 29 measured levels, and we allowed at most a fifth. With each missed one put at a band edge, it was off by 22% of the gap on average, and a guess of mid-gap by 22%. That leaves out 16 more, which it hadn't settled or hadn't been run for. Of the 14 in hosts other than Ge it missed 1, and was off by 9%, against that guess's 22%."}, "notes": ["Charges from +3 to −3 were calculated, in a supercell of 60 atoms whose images lie 10.0 Å apart. There, at one mean-value k-point, away from Γ, VASP relaxed 46 defect structures with PBEsol, and then, with r²SCAN, the best at each charge that the defect held. A relaxation stops, often at its first step in the second functional, once it is predicted to gain under 4 meV more in the first or 8 meV in the second, and that gain is counted. One that runs out of steps may have up to 50 meV left. The size correction (after Kumagai and Oba) uses a static permittivity of 26 to 27 by axis.", "The remaining notes are on the crystal's structure and ground state.", "The gap in r²SCAN is typically 20 to 30% too narrow, by our tests."], "caution": "Some of these results are doubtful; see the notes after them.", "values": {"stable_charges": null, "transition_levels": null}, "structure": {"cell": {"a": 3.935, "c": 6.126}, "sites": [["La", "2d", "1/3", "2/3", 0.2461], ["O", "1a", 0, 0, 0], ["O", "2d", "1/3", "2/3", 0.6461]], "relaxed_in": "r²SCAN", "starting_structure": "a calculated one from the Materials Project"}, "ground_state": {"method": "r²SCAN", "program": "our DFT code", "energy_above_hull_meV_per_atom": 0, "magnetic_order": "none"}, "notes_on_the_results": {"notes": ["VASP then relaxed the perfect cell and seven of the defect's structures in HSE06, on the same lattice. The perfect cell's atoms moved by up to 0.01 Å, which gained 0.01 eV, and the defect's structures were given the same moves beforehand. The valence-band top is the perfect cell's highest level, moved by r²SCAN's step from its k-point to the true top. The gap of 5.28 eV is HSE06's by our DFT code on r²SCAN's structure, less the 0.01 eV by which relaxing narrowed it at the cell's k-point.", "With r²SCAN, VASP also relaxed the states that are stable or nearly so in a larger supercell, of 120 atoms whose images lie 13.6 Å apart, and corrected them likewise. That changed their energies by −0.17 eV at +3, −0.09 eV at +2, −0.02 eV at +1, +0.05 eV at 0, +0.06 eV at −1, +0.09 eV at −2 and +0.07 eV at −3. HSE06 wasn't run in that cell, and its energies at those charges are given the same changes.", "Its levels in HSE06 aren't settled, since not every run finished soundly.", "Counting from the valence-band top, the study from r²SCAN's energies, in HSE06's gap of 5.29 eV on r²SCAN's structure, has (+3/+2) at 0.69 eV; (+2/+1) at 0.97 eV; (+1/0) at 0.98 eV; (0/−1) at 3.32 eV; (−1/−2) at 4.36 eV; (−2/−3) at 4.96 eV.", "These further numbers aren't settled. By HSE06's own states, at +2, +1, 0, −1, −2 and −3, (+2/+1) lies 0.36 eV above the valence-band top, (+1/0) lies 0.36 eV above the valence-band top, (0/−1) lies 2.24 eV below the conduction-band bottom, (−1/−2) lies 0.67 eV below the conduction-band bottom and (−2/−3) lies 0.11 eV below the conduction-band bottom.", "This defect has settled charges or levels only in r²SCAN, so no other functional confirms them. The defect wasn't calculated in DD-RSH-CAM.", "Across a series of dopants on La's site in this crystal, r²SCAN and HSE06 mostly agree on the trend of the levels that both give as values. Among 10 dopants, 46 pairs of those levels have the same charges and lie at least 5% of the gap apart in some functional, and both put 45 of these pairs in the same order. That leaves out any level that one of them doesn't settle, on which they may agree less. On whether a dopant can turn positive, negative, both or neither anywhere in the gap, they agree for 9 of the 9 whose stable charges both give. DD-RSH-CAM has too few of those levels to be compared."]}, "run_times": {"this_property": ["Our DFT code, r²SCAN single point (5 atoms, 144 k-points): 5 s on 4 vCPUs (AMD EPYC).", "Our DFT code, HSE06 single point with band energies (5 atoms, 75 k-points, bands at 7 k-points): 27 s on 16 vCPUs (AMD EPYC).", "Our DFT code, r²SCAN single point with band energies (5 atoms, 288 k-points, bands at 4 k-points): 5 s on 4 vCPUs (AMD EPYC).", "Our DFT code, r²SCAN DFPT Γ-point phonons, permittivity and Born charges with their ground state (5 atoms, 144 k-points, further k-points of its own for the field's response): 17 s on 4 vCPUs (AMD EPYC).", "pydefect, finite-size charge corrections, 59 runs: 1 to 4 s each on 4 vCPUs, summing to 2.4 min.", "Its runs, timed or not, include those on the perfect crystal, and the semilocal search for the defect's structures."]}}